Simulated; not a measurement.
{"formula": "K2CdI4", "space_group": "P2_1/m", "property": "Bader charges", "method": {"name": "r²SCAN+rVV10, with Bader's analysis of the density", "program": "our DFT code", "known_error": "In our tests on over 100 crystals, our DFT code's and VASP's mean charges of an element differed by 0.01 e in the median, and by about 0.3 e at most, in perchlorates, where our DFT code's match a calculation with all the electrons."}, "notes": ["A Bader charge is not an oxidation state: in a salt it's usually smaller, and in an alloy it also counts how the atoms share the space.", "Our own script averages the atoms' charges, and gives any maximum of the density on a bond between two like atoms of a non-metal or metalloid to those atoms.", "The values leave out spin–orbit coupling.", "The remaining notes are on the crystal's structure and ground state.", "The gap of a halide in r²SCAN+rVV10 is typically 25 to 35% too narrow, by our tests.", "With spin–orbit coupling a gap in r²SCAN+rVV10 is usually too narrow, so it needn't be nearer the real one than the gap without."], "caution": "The crystal's structure or ground state is in some doubt; see the notes after the results.", "values": {"mean_charges_e": {"K": 0.85, "Cd": 0.8, "I": -0.62}, "mean_basin_volumes_Å3": {"K": 23.5, "Cd": 22.3, "I": 55.9}}, "structure": {"cell": {"a": 7.99, "b": 8.163, "c": 9.396, "beta": 107.24}, "sites": [["K", "2e", 0.2298, 0.25, 0.0603], ["K", "2e", 0.2313, 0.25, 0.5555], ["Cd", "2e", 0.7649, 0.25, 0.1908], ["I", "2e", 0.5759, 0.25, 0.3954], ["I", "2e", 0.569, 0.25, 0.8922], ["I", "4f", -0.0069, 0.0093, 0.7482]], "relaxed_in": "r²SCAN+rVV10", "starting_structure": "a calculated one, made by putting other elements into a structure from the Materials Project or the Crystallography Open Database and relaxing it with the learned potential PET-OMat"}, "ground_state": {"method": "r²SCAN+rVV10", "program": "our DFT code", "energy_above_hull_meV_per_atom": 15, "magnetic_order": "none"}, "notes_on_the_results": {"notes": ["The remaining notes are on the crystal's structure and ground state.", "Another structure of this formula, one built by analogy with a form of Cs₂HgI₄, in space group P2_1, lies 6 meV per atom below the crystal."]}, "run_times": {"this_property": ["Our DFT code, r²SCAN+rVV10 single point with Bader charges (14 atoms, 72 k-points): 20 s on 16 vCPUs (Intel Xeon)."]}}